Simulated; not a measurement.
{"film": "amorphous In–Zn oxide (In:Zn = 1:3)", "defect": "one H in an oxygen vacancy", "method": "Plane-wave PAW DFT in VASP 6.6.1, with the potentials In_d, Ga_d_GW, Zn, O and H, at 450 eV, in a periodic amorphous cell of about 72 metal atoms, made self-consistent at the one k-point (¼, ¼, ¼). Each run begins with a rough one in PBEsol, which in a charged cell gives a BRMIX warning, as it starts from neutral atoms. Every run is a single point at a structure that r²SCAN relaxed in our DFT code, in a cell that a learned potential had quenched. A defect's structure is a minimum from a search about one site. It needn't be the lowest there, nor its charge the stable one. The cell has one defect for about 100 O, and a uniform background cancels any charge. Its O are matched to the perfect film's by the least movement, which also names any vacant site, and a distance from the defect is from the nearest of that site and its H. r²SCAN and LAK are meta-GGAs, and HSE06 is a screened hybrid. A shift is a core electron's binding energy, as XPS sees it, less its element's mean in the perfect cell. An initial-state shift has no hole, and is that of the depth of r²SCAN's 1s level, for the metals too. A shift with the hole comes from the cost in total energy of taking an electron from one atom's O 1s, In 3d, Ga 2p or Zn 2p shell and out of the cell, while the valence electrons relax, without spin, and the atoms and the other core electrons are held. That cost less the 1s level's depth is set against its mean over eight O, or two atoms of that metal, drawn at random from the perfect cell, and the difference is added to the initial-state shift. A defect's cell is aligned with the perfect one on the levels of the half of the atoms that lie furthest from the defect. The atoms described are any hydroxyl's O, the nearest metal to any H on metal and, where electrons are trapped, the nearby metal or pair of metals whose spheres gain most s electrons in r²SCAN. Beside an H, those must also match the metals that hold the electrons in our DFT code. If that leaves no O or no metal, the most changed one is added, which is that within 4 Å whose 1s level the defect moves most, up or down. In, Ga and Zn count as bonded to O within 2.65, 2.35 and 2.5 Å, and to H within 2.45, 2.2 and 2.25, and H to O within 1.3.", "film's_making": "The film is modelled by 7 cubic, periodic and stoichiometric cells of 153 atoms, with no surface and no hydrogen of their own. A learned potential cooled each from a melt, at 30 K/ps from 1,900 to 700 K, at no pressure. Most compositions were cooled more slowly, but those like this one then tend to crystallise. 3 more of this film's cells were dropped for beginning to crystallise. r²SCAN relaxed the cells to zero pressure, though a cube keeps a shear stress of about 1 GPa, and aged them: it put a vacancy (neutral, and +2) or a proton at each O, or a hydride beside each metal atom, relaxed, undid that and relaxed again, and kept any form that was over 0.04 eV lower with no O–O or metal–metal bond. A wider search can still find lower ones. A sputtered or ALD film isn't made so, and its structure may differ.", "known_errors": "An initial-state shift can have the wrong sign beside a defect: in our first 450 or so defects, r²SCAN's hole added 0.4 to 1.0 eV at a hydroxyl, and took 0.3 to 1.0 eV from a metal with trapped electrons, 0.2 ± 0.1 from a hydride's metal and 0.1 ± 0.2 from an O beside a vacancy. Beside a charged defect that was alone, with no free carriers, the shifts would be roughly 0.2 eV higher for each positive charge and lower for each negative one, which can be 100% of them, and that isn't added. The few drawn atoms leave the zero of the shifts with a hole unsure by about 0.04 eV, or 8% of a shift of 0.5 eV. In five defects' cells, a cutoff of 600 eV or four k-points moved r²SCAN's shifts by at most 0.01 eV, or 2% of their mean size. Between gases, such shifts were within about 5% of those of PySCF with all electrons, though each metal had only two or three gases. No larger cell was tried, and no second code has repeated a film.", "lab_check": "Against hydroxyls' measured O 1s shifts in eight crystalline hydroxides and oxyhydroxides, r²SCAN's were 14% (0.16 eV) off on average, mostly too small, which passes our bar of 25%. LAK's and HSE06's were 12% off. In amorphous InGaZnO₄, ZnGa₂O₄ and ZnAl₂O₄, seven separations of O 1s from a metal's line, less the same in that metal's own oxide, were 92% (0.23 eV) off in r²SCAN, which misses that bar, though the sources themselves scatter by 0.1 to 0.3 eV. The shifts of metal–metal bonds in GaSe and InSe had the right sign and were 33% too small, but are too few for a test. No shift at a vacancy or a hydride was checked.", "series": "XPS shifts: single H atoms in oxygen vacancies in amorphous In–Zn oxide (In:Zn = 1:3)", "cell": {"name": "cell 3, site 128", "atoms_with_no_defect": "In18 Zn54 O81", "side_Å": 12.39, "film's_density_g/cm³": 6.03}, "charge": "+1", "hydrogen_is": "H on metal", "metals_about_the_vacant_site_in_the_perfect_film": "InZn3", "atoms_within_4_Å_of_the_defect_or_described_below,_by_their_numbers_in_this_cell,_xyz_in_Å": "the vacant site: -0.34 -0.19 -0.09; H 152: 0.00 0.00 0.00; Zn 65: 0.18 1.52 0.67; Zn 44: 1.41 -0.78 -0.48; Zn 64: -1.36 -1.99 1.34; In 5: -1.36 0.62 -2.41; O 81: -0.61 -1.35 -2.64; O 140: -2.80 0.96 -0.93; O 117: -1.25 1.51 2.10; O 125: 0.11 1.94 -2.32; O 98: 1.95 1.97 1.38; O 142: 2.73 -1.17 0.96; O 73: 0.29 -2.31 2.15; O 113: 1.32 -2.78 -0.80; O 149: 2.28 -0.41 -2.18; In 11: -3.12 0.95 1.23; O 135: -3.05 -1.21 1.61; O 109: -0.09 3.46 0.21; O 90: -1.57 -3.50 0.17; In 15: -0.53 -3.32 -1.75; Zn 45: 3.35 0.67 1.50; Zn 71: 1.08 -0.84 -3.70; Zn 25: 1.58 -1.34 3.35", "about_this_form": ["This form is a minimum in r²SCAN, but not in HSE06. Relaxing it in HSE06 in our DFT code led to another structure, with a move of 0.6 Å. All values here, HSE06's included, are at r²SCAN's structure."], "atoms": [{"line": "O 1s of atom 135", "is": "the most changed O within 4 Å", "neighbours_(and_how_many_O_each_metal_has)": "Zn at 1.88 Å (3 O), Zn at 2.05 Å (4 O), Zn at 2.06 Å (4 O), In at 2.19 Å (6 O)", "from_the_defect_Å": 3.36, "in_the_perfect_film": "Zn at 1.99 Å (4 O), Zn at 2.03 Å (4 O), Zn at 2.06 Å (5 O), In at 2.17 Å (6 O)", "moved_from_there_Å": 0.06, "initial-state_shift_in_r²SCAN_eV": 0.6, "of_which_the_change_from_the_perfect_film_eV": 0.3, "shift_with_the_hole_eV": {"r²SCAN": 0.56, "LAK": 0.58, "HSE06": 0.59}}, {"line": "Zn 2p of atom 65", "is": "the nearest metal to an H on metal", "neighbours": "O at 1.96, 2.01 and 2.03 Å; H at 1.67 Å; nearest metal Zn at 2.83 Å", "from_the_defect_Å": 1.67, "in_the_perfect_film": "O at 1.94, 1.95, 2.00 and 2.02 Å; nearest metal Zn at 2.86 Å", "moved_from_there_Å": 0.23, "initial-state_shift_in_r²SCAN_eV": 0.74, "of_which_the_change_from_the_perfect_film_eV": 0.66, "shift_with_the_hole_eV": {"r²SCAN": 0.45, "LAK": 0.41, "HSE06": 0.45}}], "other_atoms_within_4_Å": {"columns": "the atom (and its neighbours), its distance from the defect in Å, its initial-state shift in r²SCAN, and the change in that from the perfect film, in eV", "rows": ["Zn 44 (3 O and 1 H, was 4 O) 1.68 0.55 0.61", "Zn 64 (3 O, was 4 O) 2.52 0.91 0.81", "In 5 (4 O, was 5 O) 2.65 0.10 0.11", "O 81 (In2Zn2) 2.82 0.04 0.01", "O 140 (In2Zn2) 2.84 0.58 0.21", "O 117 (In2Zn2) 2.88 0.32 0.14", "O 125 (InZn2, was InZn3) 3.03 -0.53 -0.12", "O 98 (Zn4) 3.10 -0.04 -0.05", "O 142 (InZn3) 3.12 -0.20 -0.05", "O 73 (InZn3) 3.15 0.14 0.28", "O 113 (In2Zn2) 3.16 -0.05 0.08", "O 149 (Zn4) 3.18 -0.26 -0.09", "In 11 (6 O) 3.28 0.13 0.16", "O 109 (InZn3) 3.47 -0.15 -0.06", "O 90 (In2Zn2) 3.54 0.46 0.14", "In 15 (6 O) 3.55 -0.05 0.08", "Zn 45 (4 O) 3.73 -0.22 -0.13", "Zn 71 (4 O) 3.93 0.22 0.05", "Zn 25 (4 O) 3.93 -0.16 0.05"]}, "initial-state_shifts_in_r²SCAN_of_the_cell's_80_O": {"mean_change_from_the_perfect_film_of_the_12_within_4_Å_eV": 0.07, "greatest_eV": {"here": 0.6, "at_the_same_sites_in_the_perfect_film": 0.59}, "number_over_+0.8_eV": {"here": 0, "at_the_same_sites_in_the_perfect_film": 0}}, "rough_addition_to_the_shifts_beside_the_defect_if_it_were_alone,_with_no_background_or_free_carriers,_as_a_point_charge_in_the_film's_calculated_static_permittivity_eV": 0.2, "mean_seconds_for_one_hole_on_16_vCPUs,_with_the_last_two_starting_from_r²SCAN's_orbitals": {"the start in PBEsol": 186, "r²SCAN": 336, "LAK": 511, "HSE06": 1873}, "run_times": ["r²SCAN ground state, with core levels and field gradients, in VASP, 2 runs (153 atoms): 362 to 588 s each on 16 vCPUs (AMD EPYC).", "single points with a core hole in r²SCAN, then LAK, then HSE06, in VASP, 2 runs (153 atoms): 2,492 to 3,324 s each on 16 vCPUs (AMD EPYC, Intel Xeon).", "LAK ground state, with core levels and field gradients, in VASP (153 atoms): 535 s on 16 vCPUs (Intel Xeon).", "HSE06 ground state, with core levels and field gradients, in VASP (153 atoms): 2,720 s on 16 vCPUs (AMD EPYC)."]}